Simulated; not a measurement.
{"formula": "C34H30O8", "space_group": "P-1", "property": "relaxed structure and formation energy", "method": {"name": "r²SCAN+rVV10", "program": "dft", "known_error": "On molecular and organic crystals with hydrogen in our tests, none with a Hubbard U, it put 14 formation energies 0.1 eV per atom below their measured enthalpies, and made volumes 5% too small, on average. Its competing phases and elements may have used any of our builds. Put on one zero, their energies agreed within 0.13 meV per atom in nine of ten, but about one magnetic run in fifty ended in another state."}, "notes": ["The hull is built from a list of measured and predicted phases of these elements, in the same method. Most of those were relaxed by a learned potential and then loosely by DFT, which in a few left the potential's cell as it was.", "The formation energy leaves out zero-point energy, which matters with so much hydrogen.", "The cohesive energy is relative to free atoms, and not to free molecules.", "An organic compound can lie far above the hull and still keep, since its bonds change only over high barriers.", "The groups are judged by their atoms' distances, and leave out bonds to metals.", "A label such as C1 counts that element's sites, in the structure's order.", "The formation energy is relative to graphite, H₂ molecules and O₂ molecules.", "Our list of phases has no other structure of this formula, so none was compared.", "In a crystal of molecules, the gap in r²SCAN+rVV10 was typically 35 to 45% narrower than by G₀W₀ in our tests."], "structure": {"cell": {"a": 8.979, "b": 9.502, "c": 9.79, "alpha": 69.82, "beta": 66.05, "gamma": 65.86}, "sites": [["C", "2i", 0.0088, 0.4289, 0.3466], ["C", "2i", 0.0185, 0.0372, 0.6481], ["C", "2i", 0.0953, 0.0456, 0.7551], ["C", "2i", 0.1387, 0.2518, -0.0045], ["C", "2i", 0.1429, 0.5571, 0.608], ["C", "2i", 0.1843, 0.4168, 0.2929], ["C", "2i", 0.2348, 0.5531, 0.2267], ["C", "2i", 0.3111, 0.2697, 0.3054], ["C", "2i", 0.3276, 0.1943, 0.9764], ["C", "2i", 0.3215, 0.5306, 0.5547], ["C", "2i", 0.3916, 0.6556, 0.4843], ["C", "2i", 0.3904, 0.9011, 0.7302], ["C", "2i", 0.4068, 0.5426, 0.1771], ["C", "2i", 0.4329, 0.3745, 0.5697], ["C", "2i", 0.4506, 0.6924, 0.1127], ["C", "2i", 0.4677, 0.6045, 0.8101], ["C", "2i", 0.4834, 0.2594, 0.253], ["H", "2i", 0.0006, 0.0581, 0.8673], ["H", "2i", 0.0317, 0.0624, 0.3055], ["H", "2i", 0.0863, 0.8544, 0.3684], ["H", "2i", 0.0643, 0.3197, 0.0851], ["H", "2i", 0.0947, 0.1503, 0.0268], ["H", "2i", 0.1139, 0.3263, 0.8888], ["H", "2i", 0.1149, 0.0235, 0.537], ["H", "2i", 0.1506, 0.1417, 0.7095], ["H", "2i", 0.1396, 0.6683, 0.2147], ["H", "2i", 0.2767, 0.1622, 0.3558], ["H", "2i", 0.3075, 0.7765, 0.4729], ["H", "2i", 0.3568, 0.1242, 0.0825], ["H", "2i", 0.3339, 0.6127, 0.8489], ["H", "2i", 0.4028, 0.1236, 0.8894], ["H", "2i", 0.3809, 0.2771, 0.6222], ["O", "2i", 0.2293, 0.8976, 0.7795], ["O", "2i", 0.3451, 0.8228, 0.0995], ["O", "2i", 0.3814, 0.3335, 0.927], ["O", "2i", 0.431, 0.0208, 0.6766]], "relaxed_in": "r²SCAN+rVV10", "before_relaxation": {"source": "a measured one from the Crystallography Open Database", "space_group": "P-1", "cell": {"a": 9.009, "b": 9.591, "c": 10.103, "alpha": 70.32, "beta": 66.11, "gamma": 65.79}, "sites": [["C", "2i", 0.0063, 0.4399, 0.3439], ["C", "2i", 0.0311, 0.0391, 0.6447], ["C", "2i", 0.1011, 0.0434, 0.7533], ["C", "2i", 0.129, 0.2617, 0.0032], ["C", "2i", 0.1435, 0.5455, 0.61], ["C", "2i", 0.1847, 0.4247, 0.2898], ["C", "2i", 0.2376, 0.5576, 0.2257], ["C", "2i", 0.3091, 0.2782, 0.3012], ["C", "2i", 0.3188, 0.2005, 0.977], ["C", "2i", 0.3236, 0.5232, 0.5549], ["C", "2i", 0.3858, 0.651, 0.4886], ["C", "2i", 0.394, 0.8958, 0.731], ["C", "2i", 0.4095, 0.544, 0.1768], ["C", "2i", 0.4408, 0.3719, 0.5653], ["C", "2i", 0.4563, 0.6913, 0.1138], ["C", "2i", 0.4669, 0.6026, 0.8111], ["C", "2i", 0.4814, 0.2647, 0.2506], ["H", "2i", 0.0086, 0.0607, 0.8476], ["H", "2i", 0.0131, 0.0493, 0.3179], ["H", "2i", 0.0618, 0.8634, 0.3696], ["H", "2i", 0.073, 0.3227, 0.081], ["H", "2i", 0.0849, 0.174, 0.034], ["H", "2i", 0.1051, 0.3285, 0.9117], ["H", "2i", 0.1221, 0.0274, 0.5501], ["H", "2i", 0.1499, 0.1302, 0.7146], ["H", "2i", 0.1547, 0.658, 0.2156], ["H", "2i", 0.2755, 0.1869, 0.344], ["H", "2i", 0.3075, 0.7541, 0.4809], ["H", "2i", 0.3449, 0.1366, 0.0697], ["H", "2i", 0.349, 0.6119, 0.8444], ["H", "2i", 0.3769, 0.1351, 0.9015], ["H", "2i", 0.4003, 0.2845, 0.6099], ["O", "2i", 0.2335, 0.8955, 0.7778], ["O", "2i", 0.3525, 0.8205, 0.1016], ["O", "2i", 0.3757, 0.3373, 0.9257], ["O", "2i", 0.435, 0.0118, 0.6814]]}}, "values": {"formation_energy_eV_per_atom": -0.194, "energy_above_hull_meV_per_atom": 224, "cohesive_energy_eV_per_atom": 5.12, "band_gap_eV": 2.31, "gap_is_direct": true, "least_direct_gap_eV": 2.31, "density_g_per_cm3": 1.38, "volume_Å3_per_atom": 9.45, "magnetic_order": "none", "covalent_groups_of_non_metals_per_formula_unit": {"C34H30O8": 1}, "dimensions_of_bonding": 0, "is_polar": false, "nearest_neighbours_Å": {"C–H": 1.08, "C–C": 1.21, "C–O": 1.21}, "neighbours": {"C1 and C5": "2 C (1 at 1.21 and 1 at 1.41 Å) (176 to 179° apart)", "C2 and C4": "3 H at 1.09 Å and 1 C at 1.51 Å", "C3 and C9": "2 H at 1.09 Å (108 to 109° apart), 1 O at 1.45 Å and 1 C at 1.51 Å (O–C–C 107 to 108°)", "C6, C10, C13 and C17": "3 C at 1.39 to 1.49 Å", "C7, C8, C11, C14 and C16": "1 H at 1.08 Å and 2 C at 1.38 to 1.41 Å (C–C–C 119 to 121°)", "C12 and C15": "2 O at 1.21 to 1.34 Å (124 to 125° apart) and 1 C at 1.48 to 1.49 Å", "H1, H2, H3, H4, H5, H6, H7, H8, H9, H10, H11, H12, H13, H14 and H15": "1 C at 1.08 to 1.09 Å", "O1 and O3": "2 C at 1.33 to 1.45 Å (116 to 118° apart)", "O2 and O4": "1 C at 1.21 to 1.22 Å"}, "lowest_mixture_of_other_formulas": [{"formula": "C", "share_of_atoms": 0.424}, {"formula": "H2O", "space_group": "R-3", "share_of_atoms": 0.333, "formation_energy_eV_per_atom": -1.067, "structure_is_from": "the Materials Project"}, {"formula": "CH4", "space_group": "I-43m", "share_of_atoms": 0.243, "formation_energy_eV_per_atom": -0.258, "structure_is_from": "the Materials Project"}], "energy_above_that_mixture_meV_per_atom": 224}, "measured": ["Measured at 100 K: a = 9.009 Å, b = 9.591 Å, c = 10.103 Å, α = 70.32°, β = 66.11° and γ = 65.79° (Zhou et al., The Journal of Physical Chemistry C, 2012; COD 1507791). The relaxed volume is 4.5% smaller. In the measured cell, the relaxed fractional coordinates put every atom but H within 0.13 Å of its measured place, and every H within 0.24 Å. A measured place of H is often rough, above all where it was found with X-rays, which hardly see H and put it too near the atom that it is bonded to."], "notes_on_the_results": {"notes": ["DFT reaches this structure both by itself and after a learned potential has taken the relaxation's first steps. No distortion of lower symmetry was looked for, except any that an order of spins or orbitals brings, so the crystal may be unstable against one.", "The strongest bonds, judged by their lengths, form separate C₃₄H₃₀O₈ groups, and the shortest contact between those is H–O at 2.20 Å. Between atoms other than H it is C–O at 3.16 Å.", "No moments survive from a start with parallel spins.", "The band gap is direct, at the zone-boundary point k = (0.5, 0, 0). The valence bands are as high at the zone-boundary point k = (0.5, 0.5, 0), to within 0.01 eV. Here k is in the reciprocal axes of the conventional cell."]}, "run_times": {"relaxation_and_ground_state": ["The learned potential PET-MAD, first guess at the structure, which DFT may not use (72 atoms): 77 s on 4 vCPUs (AMD EPYC).", "r²SCAN+rVV10 single point, 2 runs (72 atoms, 18 k-points, spin-polarised): 26 to 28 s each on 16 vCPUs (Intel Xeon).", "r²SCAN+rVV10 relaxation, 4 runs (72 atoms): from 21 s (18 k-points, 2 steps) to 78 s (18 k-points, 16 steps) on 16 vCPUs (Intel Xeon), summing to 3.5 min.", "r²SCAN+rVV10 single point with band energies, 4 runs (72 atoms, 18 k-points): from 29 s (bands at 30 k-points) to 39 s (bands at 70 k-points) on 16 vCPUs (Intel Xeon), summing to 2.3 min.", "Together these used 1.9 vCPU-hours."]}}